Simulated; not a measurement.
{"formula": "SrGa2S4", "space_group": "Fddd", "property": "the electronic and static permittivities, Born charges and optical vibrations at Γ", "method": {"name": "the dielectric response, starting from the crystal as relaxed in r²SCANh", "program": "our DFT code", "run_in": "r²SCANh", "by_quantity": ["birefringence: r²SCANh, of the electrons alone, at long wavelengths; in size", "refractive index: r²SCANh, of the electrons alone, at long wavelengths"], "in_general": "Perturbation theory gives the electronic permittivity and, except in most magnets, the Born charges. Where it can't take the ground state's functional, another stands in. Harmonic vibrations give the ions' part. Against measurements, r²SCAN's electronic permittivity was typically 5% off (HSE06's 2%), at worst 31% high or 66% low, and the top frequency 3%. Across 120 crystals, r²SCAN's static permittivity was typically 4% off below 20, and 21% above. Our DFT code gives the electrons' response and force constants. A repeat uses VASP. Our own scripts take slopes where runs give only forces or Berry phases, impose symmetry and sum rules, find the modes, and apply Gonze and Lee's formulas.", "caveats": ["Our DFT code calculated the response to a field and the vibrations at Γ by perturbation theory in r²SCANh, for the relaxed crystal. The force constants come from a coarser k-mesh than usual, and are corrected by the change that r²SCAN shows between the two. The field's k-mesh was a little too coarse. So the response is corrected by two thirds of the change that r²SCAN shows from that mesh to a converged one, since HSE06's electronic permittivity changed by about that share in our tests.", "Those differ slightly, which adds to the error of any difference between the runs, and can by itself fail a check."]}, "structure": {"origin_choice": 2, "cell": {"a": 12.237, "b": 20.578, "c": 21.022}, "sites": [["Sr", "8a", 0.125, 0.125, 0.125], ["Sr", "8b", 0.125, 0.125, 0.625], ["Sr", "16g", 0.125, 0.125, 0.3733], ["Ga", "32h", 0.0858, 0.3036, 0.2498], ["Ga", "32h", 0.1234, 0.2628, 0.7505], ["S", "32h", 0.0011, 0, 0.9184], ["S", "32h", 0.0012, 0.2503, 0.6687], ["S", "32h", 0.0066, 0.3452, 0.499], ["S", "32h", 0.0149, 0.077, 0.751]], "relaxed_in": "r²SCANh", "starting_structure": "a calculated one from the Materials Project"}, "values": {"electronic_permittivity": 4.66, "static_permittivity": 8.5, "refractive_index": 2.159, "birefringence": 0.205, "lowest_optical_vibration_at_Γ_in_cm⁻¹": 57, "highest_vibration_at_Γ_without_the_longitudinal_shift_in_cm⁻¹": 415, "highest_vibration_at_Γ_with_the_longitudinal_shift_in_cm⁻¹": 415}, "notes_on_the_results": {"notes": ["Our DFT code calculated the response to a field and the vibrations at Γ by perturbation theory in r²SCANh, for the relaxed crystal. The force constants come from a coarser k-mesh than usual, and are corrected by the change that r²SCAN shows between the two. The field's k-mesh was a little too coarse. So the response is corrected by two thirds of the change that r²SCAN shows from that mesh to a converged one, since HSE06's electronic permittivity changed by about that share in our tests. Uncorrected, its mean is 4.59.", "Electronic permittivity ε∞, with the ions held: 5.08 along a, 4.71 along b and 4.19 along c, with a mean of 4.66. Well below the gap and above the vibrations, the mean gives a refractive index of 2.159, and the birefringence is 0.205.", "Born charges in e, as means over directions, with their range over an element's sites: Sr +2.53 to +2.54, Ga +2.53 to +2.59, S −1.97 to −1.87.", "Static permittivity, with the ions free and the cell held: 9.00 along a, 8.89 along b and 7.47 along c, with a mean of 8.45. Of the 3.79 that the ions add to the mean, 0.48 comes from the vibration at 215 cm⁻¹ (kinetic energy 77% S and 16% Ga), 0.44 from that at 194 cm⁻¹ (83% S and 11% Sr) and 0.32 from that at 111 cm⁻¹ (61% Sr, 25% Ga and 14% S). The lowest vibration that adds 0.1 or more is at 92 cm⁻¹ (39% Sr, 31% S and 30% Ga), and adds 0.13. The polar vibrations' mean frequency, weighted by what each adds and taken over inverse squares, is 167 cm⁻¹. That leaves out those under 92 cm⁻¹, which together add only 0.04.", "Optical vibrations at Γ, without the longitudinal shift, run from 57 to 415 cm⁻¹, and number 165. The lowest one's kinetic energy is 58% Ga and 39% S, and the highest one's 71% S and 29% Ga. With the field that a long polar wave brings, the polar vibrations reach 414 cm⁻¹ at most, so the highest frequency is still the 415 of one that isn't polar."]}, "run_times": {"this_calculation": ["Our DFT code, r²SCANh DFPT Γ-point phonons with their ground state (56 atoms, 4 k-points): 2.5 h on 32 vCPUs (AMD EPYC).", "Our DFT code, r²SCAN DFPT Γ-point phonons with their ground state, 2 runs (56 atoms): 2.2 min (4 k-points) and 4.7 min (2×2×2 k-mesh) on 16 vCPUs.", "Our DFT code, r²SCANh single point (56 atoms, 3 k-points): 35 s on 16 vCPUs (AMD EPYC).", "Our DFT code, r²SCANh DFPT permittivity and Born charges with their ground state (56 atoms, 3 k-points): 16 min on 32 vCPUs (Intel Xeon).", "Our DFT code, r²SCAN DFPT permittivity and Born charges with their ground state (56 atoms, 3 k-points): 3.9 min on 16 vCPUs (AMD EPYC).", "Our DFT code, r²SCAN DFPT permittivity and Born charges with their ground state (56 atoms, 2×2×2 k-mesh, 2×2×2 k-mesh for the density and further k-points of its own for the field's response): 61 s on 16 vCPUs (AMD EPYC).", "Together these used 92 vCPU-hours."]}}